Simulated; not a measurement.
{"formula": "Nb4GaAl", "space_group": "P4/mcc", "property": "Bader charges", "method": {"name": "r²SCAN, with Bader's analysis of the density", "program": "our DFT code", "known_error": "In our tests on over 100 crystals, our DFT code's and VASP's mean charges of an element differed by 0.01 e in the median, and by about 0.3 e at most, in perchlorates, where our DFT code's match a calculation with all the electrons."}, "notes": ["A Bader charge is not an oxidation state: in a salt it's usually smaller, and in an alloy it also counts how the atoms share the space.", "Our own script averages the atoms' charges, and gives any maximum of the density on a bond between two like atoms of a non-metal or metalloid to those atoms.", "Electrons between the atoms, as in an electride, count as an atom's unless the density has a maximum there."], "values": {"mean_charges_e": {"Nb": 0.42, "Ga": -1.13, "Al": -0.56}, "mean_basin_volumes_Å3": {"Nb": 17.8, "Ga": 16.9, "Al": 15.2}}, "structure": {"cell": {"a": 6.305, "c": 5.195}, "sites": [["Nb", "8m", 0.1535, 0.3431, 0], ["Ga", "2a", 0, 0, 0.25], ["Al", "2c", 0.5, 0.5, 0.25]], "relaxed_in": "r²SCAN", "starting_structure": "a calculated one from the Alexandria database"}, "ground_state": {"method": "r²SCAN", "program": "our DFT code", "energy_above_hull_meV_per_atom": 85, "magnetic_order": "none"}, "run_times": {"this_property": ["Our DFT code, r²SCAN single point with Bader charges (12 atoms, 432 k-points): 67 s on 4 vCPUs (Intel Xeon)."]}}